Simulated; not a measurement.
{"formula": "NiPd2Zn3", "space_group": "P-3m1", "property": "relaxed structure and formation energy", "method": {"name": "r²SCAN", "program": "dft", "known_error": "On alloys and other crystals with few anions or none in our tests, it missed measured formation enthalpies by 0.05 eV per atom and volumes by 1.5% on average. Its competing phases and elements may have used any of our builds. Put on one zero, their energies agreed within 0.13 meV per atom in nine of ten, but about one magnetic run in fifty ended in another state."}, "notes": ["A learned potential took the relaxation's first steps, and DFT finished it. No distortion of lower symmetry was looked for, except any that an order of spins or orbitals brings, so the crystal may be unstable against one.", "The hull is built from a list of measured and predicted phases of these elements, in the same method. Most of those were relaxed by a learned potential and then loosely by DFT, which in a few left the potential's cell as it was.", "In our tests the cohesive energies of 22 transition metals missed by 0.4 eV per atom on average, and a compound carries its elements' errors in proportion.", "The states at the Fermi level are averaged over about 0.1 eV.", "A label such as Pd1 counts that element's sites, in the structure's order.", "The formation energy is relative to ferromagnetic fcc Ni, fcc Pd (ferromagnetic in r²SCAN, unlike the real metal; the moments lower that metal by about 10 meV per Pd atom) and hcp Zn."], "values": {"formation_energy_eV_per_atom": -0.438, "energy_above_hull_meV_per_atom": 44, "cohesive_energy_eV_per_atom": 3.32, "band_gap_eV": 0.0, "states_at_fermi_level_per_eV_per_atom": 0.49, "unenhanced_sommerfeld_coefficient_mJ_per_K2_per_mol_of_atoms": 1.16, "density_g_per_cm3": 9.79, "volume_Å3_per_atom": 13.22, "magnetic_order": "none", "dimensions_of_bonding": 3, "is_polar": false, "nearest_neighbours_Å": {"Pd–Zn": 2.52, "Ni–Zn": 2.54}, "neighbours": {"Ni": "8 Zn at 2.54 to 2.58 Å and 6 Pd at 2.97 Å", "Pd1": "8 Zn (2 at 2.52 and 6 at 2.57 Å) and 6 Ni at 2.97 Å", "Pd2": "8 Zn (6 at 2.60 and 2 at 2.64 Å) and 6 Pd at 3.00 Å", "Pd3": "8 Zn at 2.56 to 2.68 Å, 3 Ni at 2.97 Å and 3 Pd at 3.00 Å", "Zn1": "5 Pd (1 at 2.52, 3 at 2.59 and 1 at 2.64 Å), 3 Ni at 2.57 Å and 6 Zn (3 at 2.95 and 3 at 2.98 Å)", "Zn2": "1 Ni at 2.54 Å, 7 Pd (3 at 2.57, 3 at 2.60 and 1 at 2.68 Å) and 6 Zn (3 at 2.98 and 3 at 3.05 Å)", "Zn3": "4 Ni (1 at 2.55 and 3 at 2.58 Å), 4 Pd (1 at 2.56 and 3 at 2.57 Å) and 6 Zn (3 at 2.95 and 3 at 2.96 Å)"}, "lowest_mixture_of_other_formulas": [{"formula": "PdZn", "space_group": "P4/mmm", "share_of_atoms": 0.667, "formation_energy_eV_per_atom": -0.596, "structure_is_from": "the Materials Project"}, {"formula": "NiZn", "space_group": "P4/mmm", "share_of_atoms": 0.333, "formation_energy_eV_per_atom": -0.254, "structure_is_from": "the Materials Project"}], "energy_above_that_mixture_meV_per_atom": 44}, "structure": {"cell": {"a": 4.21, "c": 10.332}, "sites": [["Ni", "2d", "1/3", "2/3", 0.1646], ["Pd", "1a", 0, 0, 0], ["Pd", "1b", 0, 0, 0.5], ["Pd", "2d", "1/3", "2/3", 0.6703], ["Zn", "2c", 0, 0, 0.2442], ["Zn", "2d", "1/3", "2/3", 0.4105], ["Zn", "2d", "1/3", "2/3", 0.918]], "relaxed_in": "r²SCAN", "before_relaxation": {"source": "a calculated one from the Alexandria database", "space_group": "P-3m1", "cell": {"a": 4.256, "c": 10.567}, "sites": [["Ni", "2d", "1/3", "2/3", 0.1651], ["Pd", "1a", 0, 0, 0], ["Pd", "1b", 0, 0, 0.5], ["Pd", "2d", "1/3", "2/3", 0.6703], ["Zn", "2c", 0, 0, 0.2444], ["Zn", "2d", "1/3", "2/3", 0.4109], ["Zn", "2d", "1/3", "2/3", 0.9174]]}}, "notes_on_the_results": {"notes": ["Another structure of this formula, one from Alexandria in space group P4/mmm, lies 28 meV per atom below the crystal. That structure has a formation energy of −0.466 eV per atom and 13.1 Å³ per atom, and is listed with 6 atoms in its primitive cell. On its own mesh of k-points, that structure's gap is zero in r²SCAN.", "No lower state came from starting with parallel or opposed spins. The first, coarse run had moments, which died in the relaxation."]}, "run_times": {"relaxation_and_ground_state": ["The learned potential PET-OMat, first guess at the structure, which DFT may not use (12 atoms): 7 s on 4 vCPUs (Intel Xeon).", "r²SCAN single point, 8 runs (12 atoms): from 17 s (243 k-points, light settings) to 40 s (243 k-points, spin-polarised, light settings) on 4 vCPUs (Intel Xeon), summing to 4.0 min.", "r²SCAN single point, 4 runs (24 atoms, 144 k-points, spin-polarised, light settings): 23 to 48 s each on 16 vCPUs (Intel Xeon), summing to 2.3 min.", "r²SCAN relaxation, 2 runs (12 atoms, 243 k-points, spin-polarised, 5 steps): 22 to 34 s each on 16 vCPUs (Intel Xeon).", "r²SCAN single point with band energies (12 atoms, 400 k-points, bands at 192 k-points): 21 s on 16 vCPUs (Intel Xeon).", "Together these used 74 vCPU-minutes."]}}